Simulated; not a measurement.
{"formula": "Y2MoO3(SeO3)3", "space_group": "P-1", "property": "point defect", "of": {"defect": "Y vacancy", "site": ["Y", "2i", 0.2676, 0.3608, 0.4909]}, "method": {"name": "r²SCAN supercell at one k-point, searched from several starting structures in PBEsol, corrected for its size, and set against HSE06's band edges", "program": "VASP 6.6.1, with our DFT code for the band edges and the permittivity, and pydefect 0.10.1 for the correction", "known_error": "This sort of defect wasn't checked systematically, but donors' levels deeper than 0.1 eV were 0.4 eV from measured ones on average, and anion vacancies' 0.6 eV, and localised holes were up to 0.8 eV too deep; formation energies were 0.5 eV off for Schottky and Frenkel pairs, nearly all in halides, and a like calculation of neutral oxygen vacancies was 0.8 eV off."}, "notes": ["At a charge of −1 or above, the vacancy's holes can bond the anions around it in many ways. So further starting structures brought those anions together, or moved one towards the empty site. The most promising new structures, if any, were also relaxed in r²SCAN, and count where it finds them clearly lower. A still lower one isn't ruled out.", "The remaining notes are on the crystal's structure and ground state.", "In a wide-gap oxide of Ti, V, Nb, Ta, Mo or W, the gap in r²SCAN is typically 0 to 15% below the measured edge of absorption, by our tests."], "caution": "Some of these results are doubtful; see the notes after them.", "structure": {"cell": {"a": 6.513, "b": 7.086, "c": 10.783, "alpha": 84.84, "beta": 73.19, "gamma": 86.46}, "sites": [["Y", "2i", 0.2027, 0.1825, 0.1686], ["Y", "2i", 0.2676, 0.3608, 0.4909], ["Mo", "2i", 0.2782, 0.1077, 0.7946], ["Se", "2i", 0.2026, 0.6604, 0.2167], ["Se", "2i", 0.2123, 0.8599, 0.5064], ["Se", "2i", 0.3424, 0.6368, 0.8578], ["O", "2i", 0.0402, 0.1916, 0.393], ["O", "2i", 0.0593, 0.8723, 0.1959], ["O", "2i", 0.0816, 0.6001, 0.3816], ["O", "2i", 0.1, 0.4996, 0.149], ["O", "2i", 0.1775, 0.8287, 0.8208], ["O", "2i", 0.2133, 0.1665, 0.9549], ["O", "2i", 0.2817, 0.0381, 0.5831], ["O", "2i", 0.3062, 0.3255, 0.7011], ["O", "2i", 0.3585, 0.662, 0.5403], ["O", "2i", 0.4269, 0.3453, 0.2706], ["O", "2i", 0.4499, 0.7282, 0.9617], ["O", "2i", 0.4533, 0.9752, 0.2323]], "relaxed_in": "r²SCAN", "starting_structure": "a measured one from the Crystallography Open Database"}, "values": {"host_band_gap_eV": 4.18, "stable_charges": [1, -1, -2, -3], "further_charges_may_be_stable": true, "transition_levels": [{"charges": "+1/-1", "above_valence_band_eV": 0.95, "below_conduction_band_eV": 3.23}, {"charges": "-1/-2", "above_valence_band_eV": 1.72, "below_conduction_band_eV": 2.46}, {"charges": "-2/-3", "above_valence_band_eV": 1.92, "below_conduction_band_eV": 2.27, "kind": "hole localised at the defect"}], "formation_energy_with_fermi_level_at_valence_band_top_eV": {"+1": 3.49, "-1": 5.4, "-2": 7.12, "-3": 9.04}, "formation_energy_with_fermi_level_in_mid_gap_eV": 2.76, "growth_for_these_energies": {"favours_the_defect": "most", "chemical_potentials_from_elements_at_0_K_eV": {"Y": -9.51}, "in_equilibrium_with": ["O₂ gas at 1000 K and 1 bar", "elemental Se", "solid MoO₃ from the Materials Project"]}, "opposite_growth": {"chemical_potentials_from_elements_at_0_K_eV": {"Y": -8.47}, "in_equilibrium_with": ["elemental Se", "solid Y₂(SeO₃)₃ (structure by analogy)", "solid Y₂MoO₄(SeO₃)₂ (structure by analogy)"], "adds_to_formation_energy_eV": 1.03}, "unpaired_electrons": {"+1": 0, "-1": 0, "-2": 1, "-3": 0}}, "ground_state": {"method": "r²SCAN", "program": "our DFT code", "energy_above_hull_meV_per_atom": 0, "magnetic_order": "none"}, "notes_on_the_results": {"notes": ["Charges from +3 to −3 were calculated, in a supercell of 108 atoms whose images lie 9.9 Å apart. There, at one mean-value k-point, away from Γ, VASP relaxed 81 defect structures with PBEsol, and then, with r²SCAN, the best at each charge that the defect held. A relaxation stops, often at its first step in the second functional, once it is predicted to gain under 4 meV more in the first or 8 meV in the second, and that gain is counted. One that runs out of steps may have up to 50 meV left. The size correction (after Kumagai and Oba) uses a static permittivity of 9.2 to 13.0 by axis. Of two sites it is on the one that is lowest at a charge of −3, by 0.69 eV in PBEsol. Its other charges were started only there, and on another site its levels may differ.", "Aligned by the mean electrostatic potential, HSE06's valence-band top lies 0.60 eV below r²SCAN's, and its conduction-band bottom 0.36 eV above r²SCAN's, whose gap is 3.22 eV with the supercell's settings. Unless it is said below, a deep level stays put while those edges move, so its depth changes by that edge's shift.", "The level (+1/−1) is where those two charges cross, but the charge 0 may be stable between them, since its hole might trap itself in so polar a crystal, and no distortion that would trap it was calculated. The charge of +1 may not be stable at all, since the state at a charge of 0 may lie lower. At the level (−2/−3) the hole is localised on and around one O (one with 1 Se and 1 Y neighbours). Its energy is taken from the orbital that it empties, in the distorted cell with that orbital filled, since r²SCAN would spread it out, and moves with the valence-band top from r²SCAN to HSE06. In our tests holes that spread this far over their neighbours came out 0.2 to 0.3 eV too deep in a cell of the usual size.", "At a charge of −3, its 8 nearest O (at first 2.31 to 2.47 Å away) move by 0.1 to 0.3 Å outwards. At a charge of −1, one O atom nearby moves 1.0 Å, and then has 1 Se at 1.65 Å, while one other O atom moves 0.7 Å. At a charge of +1, one O atom nearby moves 1.3 Å, and then has 1 O at 1.43 Å, while 3 other O atoms move 0.7 to 1.1 Å. At a charge of +3, one O atom nearby moves 1.2 Å, and then has 1 Se at 1.76 Å and 1 Mo at 2.05 Å, while 6 other O atoms move 0.7 to 0.9 Å. At a charge of −2 the defect has the localised hole. 28% of its orbital is on one O, with 25% on one Se and 32% in all on three more O nearby. The first O's bond to Se, of 1.70 Å, shortens by 0.01 Å, and its bond to Y, of 2.30 Å, lengthens by 0.13 Å.", "The following capture's numbers are only for information, and aren't settled, since the carrier is loosely trapped, and in GaN such a one's emission came out 0.8 eV too low. At a charge of −2 the defect can capture an electron from the conduction-band bottom, which frees 2.26 eV. The atoms then move, by 3.0 amu^½ Å in mass-weighted distance, and give 1.03 eV to phonons, so the emission peaks at 1.23 eV. Of that relaxation, 0.27 eV is the correction for the cell's size, mostly for the ions' polarisation beyond it. The motion and its forces are only those within the cell. By the forces that set off that motion, the phonons' mean energy is 65 meV, and so the Huang–Rhys factor is 16. That makes the band 0.61 eV wide at half its height in the cold, and 0.66 eV at 300 K. The two states' parabolas cross 0.37 eV up, which is the classical barrier to capture without light. Any error in HSE06's gap passes into these energies.", "These further numbers aren't settled. States at a charge of +2 and 0 aren't counted, since this method can't put a further, loosely held hole on the same footing as the trapped first one. If they are counted, then by r²SCAN's own states, at +3, +2, +1, 0, −1, −2 and −3, without the trapped one, the metastable (0/−1) lies 0.28 eV above the valence-band top, and the metastable (+3/+2) lies 1.14 eV above the valence-band top. A carrier in a wide orbital is counted from its band edge there, and moves with it from r²SCAN to HSE06. The energy of so spread a hole depends on the cell. At its one k-point, the perfect crystal's highest filled level lies 0.08 eV below the valence-band top.", "At a charge of +3, but for the move of the valence-band top to HSE06's, holes are bound hardly more deeply than in the perfect crystal, if at all, and may lie on the host. So that charge isn't counted. By this method a hole also traps itself in the perfect crystal, by 0.62 eV, so no more than the rest of its depth binds it to the defect. Whether a charge more positive than +1 is stable isn't known, since that turns on an energy that this method can't give.", "These numbers aren't settled, and are only for information. With the Fermi level at the valence-band top, the formation energy came out at 2.33 eV at a charge of +3. Counted from the valence-band top, the runs put the level (+3/+1) at 0.58 eV.", "O₂ is taken as no richer than at 1000 K and 1 bar, and all else is at 0 K. With the Fermi level less than 1.17 eV below the conduction-band bottom its energy is below zero, so it would form until it had pushed the Fermi level back.", "The size correction reaches 1.8 eV, so the energy at a charge of −3 is less sure. The charge −2 is stable by only 0.10 eV, which is within this method's error, so it may not be stable at all. Only the nearest neighbours are listed, so longer bonds may be left out. In such a compound of Mo, HSE06's gap may be too wide as well as too narrow, and the levels' depths err with it. The edges' error also passes into the formation energies of charged states, and of those with a shallow or localised carrier."]}, "run_times": {"this_property": ["Our DFT code, r²SCAN single point (36 atoms, 24 k-points): 10 s on 16 vCPUs (AMD EPYC).", "Our DFT code, HSE06 single point with band energies (36 atoms, 12 k-points, bands at 3 k-points): 4.8 min on 16 vCPUs (AMD EPYC).", "Our DFT code, r²SCAN single point with band energies (36 atoms, 48 k-points, bands at 4 k-points): 17 s on 16 vCPUs (AMD EPYC).", "Our DFT code, r²SCAN DFPT Γ-point phonons, permittivity and Born charges with their ground state (36 atoms, 24 k-points, further k-points of its own for the field's response): 2.1 min on 16 vCPUs (AMD EPYC).", "pydefect, finite-size charge corrections, 100 runs: 1 to 8 s each on 4 vCPUs, summing to 4.3 min.", "Its runs, timed or not, include those on the perfect crystal, and any on an element, but not those behind its hull of competing phases."]}}